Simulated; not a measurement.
{"material": "I-42m Zr₃GeO₈(101) on Fm-3m Pt(111)", "what": "A dielectric film's permittivity, and the inverse capacitance of its ideal interface, calculated in r²SCAN+rVV10", "check_against_measurements": "The interface capacitance from this method failed its check against measurements, so it is only an ideal, abrupt interface's and shouldn't be taken for a real device's. On six measured capacitors it did worse than guessing, being about 60 m²/F too low for two of amorphous Al₂O₃, for which sapphire stood in, and from 7 too low to 9 too high for the others. The permittivities were far better than guessing, but also missed the bars that were set beforehand: the static one through a few crystals with soft modes, and the electronic one narrowly.", "cell": {"method": "Both lattices are from r²SCAN+rVV10 in VASP, and the electrode is strained to fit the film. This is the pair's smallest fit, whose faces needn't be those that would grow. The learned potential PET-MAD, with D3's dispersion, relaxed 48 placings and chose the endings and how the two lie. r²SCAN+rVV10 in our DFT code then relaxed the stack to 0.01 eV/Å, within any symmetry that it nearly had, and with the electrode's last 3 Å held where that potential left it. The DFT runs have no spin. It wasn't searched for unstable modes, and nothing tests whether the two would react.", "film": {"bulk_lattice_lengths_A": [5.009, 5.009, 10.454], "atoms": 120, "thickness_between_outer_atoms_A": 22.0, "plane_at_the_interface_before_relaxing": "4 O and 2 Zr"}, "electrode": {"bulk_lattice_lengths_A": [3.935, 3.935, 3.935], "atoms": 40, "thickness_between_outer_atoms_A": 8.8, "plane_at_the_interface_before_relaxing": "8 Pt", "strain_in_the_plane": "+4.1% and +3.9%"}, "shortest_distance_across": "2.01 Å, from the electrode's Pt to the film's O"}, "definitions": "The permittivity is along the film's normal. For a film of thickness t, 1/C per area is t/(ε ε₀) plus this one interface's inverse capacitance, and a capacitor's other interface adds its own. t counts from where the film would begin if all its atoms had the density of its middle, and each Å by which that plane is moved into the film adds 11.29/ε m²/F. A negative value only means that the film acts thinner than t. The added oxide thickness is the same quantity in Å of SiO₂. The electrode's imperfect screening is included. A small part of that, the Fermi level's rise within its bands, was worked out from its levels outside the program. Here t counts from 1.53 Å above the electrode's highest atom. Our DFT code's own output counts t from the input's dielectric_boundary, midway between the two sides, and lacks that small part, so it prints another value.", "with_relaxed_ions": {"method": "r²SCAN+rVV10, on 5×3 k-points with 0.15 eV of Gaussian smearing. A charged sheet over the film draws in 3×10¹² electrons per cm², and the values come from a straight line through the potential's change in the film. The ions relax in its field, at 0 K, with the film free along its normal and in shear but clamped in its plane. Constant forces cancel those that the first relaxation left.", "program": "Our DFT code (PAW, 500 eV)", "known_error": "The permittivity was a median of 4% from measurements at room temperature, on 39 crystals, but four of the five measured above 30 came out 18 to 110% too high. The inverse capacitance failed its check, and in trials on about 40 stacks a thicker film, a tighter relaxation or an electrode's finer k-mesh moved it by up to 0.8 m²/F, but for one that then fell into another structure.", "warnings": ["Some of these results are doubtful; see the notes after them."], "errors_from_the_lines_bend_and_any_leak_alone": {"permittivity": 0.8, "inverse_capacitance_m2_per_F": 0.2}, "static_permittivity": 26.2, "inverse_interface_capacitance_m2_per_F": 1.1, "added_oxide_thickness_A": 0.4, "notes_on_the_results": {"warnings": ["The gate stack's results may be inaccurate because the permittivity varies by 3.0% near the middle of the film. Use a thicker film of one material."]}}, "with_frozen_ions": {"method": "r²SCAN+rVV10, on 5×3 k-points with 0.15 eV of Gaussian smearing. A charged sheet over the film draws in 3×10¹² electrons per cm², and the values come from a straight line through the potential's change in the film. The ions are frozen.", "program": "Our DFT code (PAW, 500 eV)", "known_error": "The permittivity was 5% too high on average, against 36 measured crystals. This inverse capacitance wasn't compared with measurements. A k-mesh twice as fine moved it by up to 0.3 m²/F on ten electrodes. VASP repeated it within 0.5 on five of the six stacks that had a value in both codes.", "errors_from_the_lines_bend_and_any_leak_alone": {"permittivity": 0.006, "inverse_capacitance_m2_per_F": 0.03}, "electronic_permittivity": 4.86, "inverse_interface_capacitance_m2_per_F": 1.0, "added_oxide_thickness_A": 0.3}, "bulk_crystal": {"method": "The dielectric response of the film's bulk crystal in r²SCAN+rVV10, along the film's normal, at 0 K and in a fixed cell", "program": "our DFT code", "known_error": "Against measurements, the electronic value was 5% too high on average (41 crystals). The static one was a median of 5% off (43), but up to 60% too high where a mode is soft, and over three times too high in rutile.", "pressure_at_this_lattice_GPa": -0.3, "static_permittivity": 24.4, "electronic_permittivity": 4.86}, "structure": {"about": "As relaxed above. The first 120 atoms are the film's.", "cell_in_the_plane_A": [[5.009, 0.0], [0.0, 11.592]], "symbols": "O Zr O O Ge O O Zr O O Zr O O Zr O O Ge O O Zr O O Zr O O Zr O O Ge O O Zr O O Zr O O Zr O O Ge O O Zr O O Zr O O Zr O O Ge O O Zr O O Zr O O Zr O O Ge O O Zr O O Zr O O Zr O O Ge O O Zr O O Zr O O Zr O O Ge O O Zr O O Zr O O Zr O O Ge O O Zr O O Zr O O Zr O O Ge O O Zr O O Zr O Pt Pt Pt Pt Pt Pt Pt Pt Pt Pt Pt Pt Pt Pt Pt Pt Pt Pt Pt Pt Pt Pt Pt Pt Pt Pt Pt Pt Pt Pt Pt Pt Pt Pt Pt Pt Pt Pt Pt Pt", "positions_A": "3.42 2.76 38.58; 4.74 4.28 38.01; 1.47 5.29 38.03; 1.52 0.47 37.83; 2.43 1.94 37.39; 1.05 2.99 36.88; 3.80 4.16 36.30; 2.32 5.60 36.28; 3.51 1.57 36.00; 0.94 1.07 35.09; 4.96 2.98 34.88; 1.02 4.89 34.87; 3.74 4.42 33.80; 2.41 0.54 33.79; 3.98 1.83 33.35; 1.42 2.75 33.25; 2.49 4.02 32.62; 1.41 5.32 32.10; 1.50 0.44 31.96; -0.07 1.66 31.53; 3.51 3.62 31.23; 0.93 3.16 30.57; -0.04 5.09 30.37; 3.46 1.22 30.20; 1.04 0.76 29.48; 2.45 2.73 29.26; 3.99 4.01 28.77; 1.41 4.86 28.70; -0.04 0.38 28.12; 3.90 1.68 27.56; 1.48 2.54 27.47; -0.06 3.81 26.99; 1.02 0.00 26.75; 0.94 5.32 26.04; 2.45 1.46 25.86; 3.44 3.38 25.68; 1.01 2.92 24.96; 2.45 4.90 24.73; 1.47 0.38 24.26; 3.89 1.24 24.15; -0.05 2.54 23.60; 3.89 3.84 23.03; 1.46 4.70 22.95; 2.48 0.18 22.49; 1.01 2.16 22.23; 3.43 1.69 21.50; 2.45 3.63 21.35; 3.42 5.56 21.17; 1.02 5.12 20.44; -0.04 1.24 20.22; 1.45 2.56 19.76; 3.89 3.40 19.62; 0.00 4.65 19.08; 1.36 0.13 18.70; 3.98 1.11 18.35; 2.44 2.44 17.96; 1.17 4.29 17.80; 3.43 3.73 16.77; 0.02 11.48 16.99; 1.22 1.55 16.63; 0.92 8.55 38.58; 2.24 10.08 38.01; 3.97 11.09 38.03; 4.02 6.27 37.83; -0.08 7.74 37.39; 3.55 8.78 36.88; 1.30 9.95 36.30; 4.82 11.39 36.28; 1.00 7.36 35.99; 3.44 6.86 35.09; 2.46 8.77 34.88; 3.52 10.69 34.87; 1.23 10.22 33.80; 4.92 6.33 33.80; 1.47 7.62 33.35; 3.92 8.55 33.24; -0.02 9.82 32.62; 3.91 11.12 32.09; 4.01 6.23 31.97; 2.44 7.46 31.53; 1.00 9.42 31.22; 3.44 8.96 30.56; 2.47 10.89 30.37; 0.96 7.01 30.21; 3.55 6.55 29.49; -0.04 8.53 29.27; 1.48 9.81 28.77; 3.90 10.67 28.69; 2.47 6.17 28.13; 1.40 7.47 27.57; 3.99 8.33 27.48; 2.47 9.60 26.99; 3.53 5.79 26.76; 3.44 11.12 26.03; -0.04 7.24 25.88; 0.94 9.17 25.71; 3.53 8.70 25.00; -0.04 10.68 24.75; 3.99 6.16 24.26; 1.40 7.02 24.18; 2.47 8.32 23.62; 1.40 9.62 23.06; 3.98 10.47 22.99; -0.06 5.99 22.46; 3.56 7.94 22.27; 0.97 7.48 21.53; -0.03 9.39 21.39; 0.92 11.33 21.25; 3.53 10.87 20.52; 2.42 7.04 20.15; 4.00 8.27 19.75; 1.42 9.15 19.66; 2.50 10.45 19.15; 3.88 5.91 18.54; 1.46 6.90 18.29; 4.93 8.25 17.92; 3.68 10.10 17.90; 0.99 9.69 16.86; 2.55 5.67 16.90; 3.59 7.58 16.61; 0.32 11.44 6.00; 3.65 2.74 8.18; 4.47 1.24 10.32; 0.38 11.41 12.52; 3.67 11.50 14.63; 0.32 2.75 6.00; 3.65 5.64 8.18; 4.50 4.15 10.28; 0.26 2.70 12.44; 3.67 2.90 14.72; 2.82 1.30 6.00; 1.15 4.19 8.18; 1.94 2.69 10.29; 2.82 1.34 12.47; 1.21 1.42 14.62; 0.32 5.65 6.00; 3.65 8.54 8.18; 4.51 7.14 10.28; 0.37 5.66 12.30; 3.68 5.63 14.43; 2.82 4.20 6.00; 1.15 7.09 8.18; 2.03 5.64 10.24; 2.80 4.16 12.34; 1.13 4.28 14.55; 0.32 8.54 6.00; 3.65 11.44 8.18; 4.45 10.03 10.33; 0.28 8.58 12.47; 3.64 8.39 14.69; 2.82 7.09 6.00; 1.15 9.99 8.18; 1.95 8.60 10.30; 2.80 7.13 12.34; 1.16 6.98 14.61; 2.82 9.99 6.00; 1.15 1.30 8.18; 1.99 11.42 10.35; 2.81 9.94 12.57; 1.17 9.81 14.76"}, "run_times": ["structure search with the learned potential PET-MAD and D3 (160 atoms): 472 s on 16 vCPUs (AMD EPYC).", "r²SCAN+rVV10 relaxation of the stack in our DFT code (160 atoms): 413 s on 32 vCPUs (AMD EPYC).", "r²SCAN+rVV10 gating of the stack with frozen ions in our DFT code (160 atoms): 715 s on 32 vCPUs (AMD EPYC).", "r²SCAN+rVV10 gating of the stack with relaxed ions in our DFT code (160 atoms): 2,497 s on 60 vCPUs (Intel Xeon).", "r²SCAN+rVV10 dielectric response of the bulk crystal in our DFT code (12 atoms): 71 s on 16 vCPUs (AMD EPYC)."]}